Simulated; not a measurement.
{"formula": "Tl3Cr2HfS6", "space_group": "C2/m", "property": "relaxed structure and formation energy", "method": {"name": "r²SCAN", "program": "our DFT code", "known_error": "On magnetic metals in our tests, it missed measured formation enthalpies by 0.08 eV per atom and volumes by 2% on average. Its competing phases and elements may have used any of our builds. Put on one zero, their energies agreed within 0.13 meV per atom in nine of ten, but about one magnetic run in fifty ended in another state."}, "notes": ["A learned potential took the relaxation's first steps, and DFT finished it. No distortion of lower symmetry was looked for, except any that an order of spins or orbitals brings, so the crystal may be unstable against one.", "The values with spin–orbit coupling rest on a further run, with no atom moved and the spins started along c. All the others leave it out. In our tests on six compounds, our DFT code and VASP differed by 0.01 eV per atom on average in the coupling's effect on the formation energy.", "The hull is built from a list of measured and predicted phases of these elements, in the same method. Most of those were relaxed by a learned potential and then loosely by DFT, which in a few left the potential's cell as it was.", "In our tests the cohesive energies of 22 transition metals missed by 0.4 eV per atom on average, and a compound carries its elements' errors in proportion.", "Without spin–orbit coupling, which lowers free atoms of Tl, Pb, Bi and Po, the cohesive energy is too high.", "The states at the Fermi level are averaged over about 0.1 eV.", "A label such as Tl1 counts that element's sites, in the structure's order.", "Our list of phases has no other structure of this formula, so none was compared.", "A non-collinear magnetic order, of which none was calculated, may be lower.", "Without a U, r²SCAN can turn an insulating sulfide or selenide with moments into a metal, as r²SCAN did GaV₄S₈ in our tests, though most such metals had no gap in HSE06 either.", "r²SCAN can give a metal moments that are too large, or that the real one lacks, and can choose the wrong order."], "caution": "Some of these results are doubtful; see the notes after them.", "values": {"formation_energy_eV_per_atom": -1.025, "energy_above_hull_meV_per_atom": 12, "cohesive_energy_eV_per_atom": 4.13, "band_gap_eV": 0.0, "states_at_fermi_level_per_eV_per_atom": 0.19, "unenhanced_sommerfeld_coefficient_mJ_per_K2_per_mol_of_atoms": 0.44, "density_g_per_cm3": 6.85, "volume_Å3_per_atom": 21.99, "magnetic_order": "ferromagnetic", "kind_of_order_is_decided_in_this_method": false, "net_moment_μB_per_formula_unit": 6.31, "formation_energy_with_spin_orbit_eV_per_atom": -0.998, "band_gap_with_spin_orbit_eV": 0.0, "states_at_fermi_level_with_spin_orbit_per_eV_per_atom": 0.22, "dimensions_of_bonding": 3, "is_polar": false, "nearest_neighbours_Å": {"Cr–S": 2.44, "Hf–S": 2.54, "Tl–S": 3.27}, "neighbours": {"Tl1": "6 S (2 at 3.34 and 4 at 3.35 Å) and 6 Tl at 3.56 Å", "Tl2": "6 S (2 at 3.27, 2 at 3.35 and 2 at 3.42 Å) and 6 Tl (2 at 3.55, 3 at 3.56 and 1 at 3.57 Å)", "Cr": "6 S at 2.44 Å [CrS₆ octahedron]", "Hf": "6 S at 2.54 Å [HfS₆ octahedron, angles 86 to 94°]", "S1": "2 Cr at 2.44 Å, 1 Hf at 2.54 Å and 3 Tl (1 at 3.34 and 2 at 3.35 Å)", "S2": "2 Cr at 2.44 Å, 1 Hf at 2.54 Å and 3 Tl (1 at 3.27, 1 at 3.35 and 1 at 3.42 Å)"}, "shortest_distances_of_other_pairs_Å": {"Cr–Hf": 3.56, "Cr–Cr": 3.56}, "lowest_mixture_of_other_formulas": [{"formula": "TlCr3S5", "space_group": "C2/m", "share_of_atoms": 0.45, "formation_energy_eV_per_atom": -0.988, "structure_is_from": "the Materials Project"}, {"formula": "Tl2HfS3", "space_group": "P2_1/m", "share_of_atoms": 0.3, "formation_energy_eV_per_atom": -1.177, "structure_is_by_analogy": true}, {"formula": "Tl3CrHf2S6", "space_group": "P-31m", "share_of_atoms": 0.2, "formation_energy_eV_per_atom": -1.196, "structure_is_from": "Alexandria"}, {"formula": "Tl", "share_of_atoms": 0.05}], "energy_above_that_mixture_meV_per_atom": 12}, "structure": {"cell": {"a": 6.157, "b": 10.679, "c": 8.324, "beta": 105.32}, "sites": [["Tl", "2a", 0, 0, 0], ["Tl", "4g", 0, 0.3329, 0], ["Cr", "4h", 0, 0.1665, 0.5], ["Hf", "2d", 0, 0.5, 0.5], ["S", "4i", 0.2142, 0, 0.6707], ["S", "8j", 0.2342, 0.3267, 0.6708]], "relaxed_in": "r²SCAN", "before_relaxation": {"source": "a calculated one from the Alexandria database", "space_group": "C2/m", "cell": {"a": 6.154, "b": 10.673, "c": 8.361, "beta": 105.65}, "sites": [["Tl", "2a", 0, 0, 0], ["Tl", "4g", 0, 0.3333, 0], ["Cr", "4h", 0, 0.1666, 0.5], ["Hf", "2d", 0, 0.5, 0.5], ["S", "4i", 0.214, 0, 0.6703], ["S", "8j", 0.2367, 0.3259, 0.6706]]}}, "notes_on_the_results": {"notes": ["Through its 6 S, each Tl shares edges with 6 Tl, 4 Cr and 2 Hf, and corners with 4 Cr and 2 Hf. Through its 6 S, Cr shares edges with 6 Tl, 3 Cr and 3 Hf, and corners with 6 Tl. Through its 6 S, Hf shares edges with 6 Tl and 6 Cr, and corners with 6 Tl.", "The formation energy is relative to hcp Tl, antiferromagnetic bcc Cr, hcp Hf and orthorhombic S₈.", "The magnetic order is undecided, since the lowest states are too close to rank with confidence."]}, "run_times": {"relaxation_and_ground_state": ["The learned potential PET-OMat, first guess at the structure, which DFT may not use (12 atoms): 9 s on 4 vCPUs (AMD EPYC).", "Our DFT code, r²SCAN single point, 2 runs (12 atoms): 21 s (40 k-points, spin-polarised) and 21 s (120 k-points, light settings) on 4 vCPUs (Intel Xeon).", "Our DFT code, r²SCAN single point, 15 runs (spin-polarised, light settings): from 5 s (12 atoms, 144 k-points) to 1.8 min (48 atoms, 40 k-points) on 16 vCPUs, summing to 6.0 min.", "Our DFT code, r²SCAN relaxation, 7 runs (spin-polarised): from 19 s (12 atoms, 384 k-points, 4 steps) to 4.1 min (48 atoms, 96 k-points, 4 steps) on 16 vCPUs, summing to 13 min.", "Our DFT code, r²SCAN single point with band energies (12 atoms, 384 k-points, bands at 243 k-points, spin-polarised): 47 s on 16 vCPUs (Intel Xeon).", "Our DFT code, r²SCAN single point with density of states (12 atoms, 81 k-points, 648-point k-mesh for the density of states, spin-polarised): 10 s on 16 vCPUs (AMD EPYC).", "Our DFT code, r²SCAN+SOC single point with density of states (12 atoms, 81 k-points, 648-point k-mesh for the density of states): 1.9 min on 16 vCPUs (Intel Xeon).", "Together these used 6.0 vCPU-hours."]}}